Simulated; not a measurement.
{"formula": "HgZnSe2", "space_group": "Cm", "property": "spontaneous polarisation and its reversal", "method": {"name": "r²SCAN+rVV10, with a search for a non-polar structure from which the Berry phase could be followed, at 0 K", "program": "The DFT code, with our own scripts for that search", "known_error": "The error of these figures isn't known, since our tests against measurement counted no such run."}, "notes": ["Of five far references that were found, DFT was given only the two that a learned potential, PET-OMat, chose after relaxing each itself. No value here is the potential's.", "References were sought only in the crystal's primitive cell. An antipolar order that needs a larger cell wasn't tried, and could lie far lower, even below the crystal.", "The search can miss a real ferroelectric, as in our tests it did NaNO₂, which reverses by turning its groups.", "The values leave out spin–orbit coupling."], "caution": "Some of these results are doubtful; see the notes after them.", "values": {"spontaneous_polarisation_μC_per_cm2": null, "switching_barrier_upper_bound_meV_per_atom": null, "polar_well_depth_upper_bound_meV_per_atom": null, "ideal_switching_field_upper_bound_MV_per_cm": null}, "structure": {"cell": {"a": 13.765, "b": 4.132, "c": 7.256, "beta": 99.46}, "sites": [["Hg", "2a", 0, 0, 0], ["Hg", "2a", 0.2434, 0, 0.7274], ["Zn", "2a", 0.4919, 0, 0.4795], ["Zn", "2a", 0.7481, 0, 0.2386], ["Se", "2a", 0.1958, 0, 0.0671], ["Se", "2a", 0.4384, 0, 0.7828], ["Se", "2a", 0.6714, 0, 0.5196], ["Se", "2a", 0.9282, 0, 0.3168]], "relaxed_in": "r²SCAN+rVV10", "starting_structure": "a calculated one from the Alexandria database"}, "ground_state": {"method": "r²SCAN+rVV10", "program": "dft", "energy_above_hull_meV_per_atom": 23, "magnetic_order": "none"}, "notes_on_the_results": {"notes": ["This run failed a check, so its figures are only in these notes, as calculated, and aren't given as values. The non-polar structure that was found is so distant that, without a firm path to it, it says little of the polar well.", "No polarisation or barrier is given. The reference is a non-polar structure halfway to the reversed crystal, but it has no gap, or one under 0.15 eV, in r²SCAN+rVV10 (whose gaps are usually too narrow). Each atom is taken straight to a nearby place of its kind in the reversed copy, so routes on which a group turns far, and most on which layers slide, aren't tried.", "Relaxed with its symmetry held, the reference has space group P-1, and came out 226 meV per atom above the crystal.", "With its own axes and origin, it has a = 4.025 Å, b = 6.8 Å, c = 7.452 Å, alpha = 92.09°, beta = 104.02° and gamma = 93.29°, with Hg at 2i (0.1348, 0.2125, 0.7096), Zn at 2i (0.3309, 0.2449, 0.2492), Se at 1a (0, 0, 0), Se at 1f (0.5, 0, 0.5) and Se at 2i (0.1802, 0.5781, 0.8046).", "The search found only far references, which take a large shear, or a shift of over 1.2 Å for some atom or 0.56 Å as a root mean square. A real crystal may well not switch by so long a route.", "The remaining notes are on the crystal's structure and ground state.", "Another structure of this formula, one from Alexandria in space group I-42d, lies 6 meV per atom below the crystal.", "In r²SCAN+rVV10, a gap as narrow as this crystal's is often half the real one, or less."]}, "run_times": {"this_property": ["The learned potential PET-OMat, screening of polarisation-switching paths (8 atoms, 5 paths): 26 s on 4 vCPUs (AMD EPYC).", "r²SCAN+rVV10 relaxation, 5 runs (8 atoms): from 8 s (120 k-points, 2 steps) to 36 s (96 k-points, 26 steps) on 16 vCPUs (AMD EPYC), summing to 1.7 min.", "r²SCAN+rVV10 single point (8 atoms, 468 k-points): 19 s on 16 vCPUs (AMD EPYC).", "Together these used 34 vCPU-minutes."]}}